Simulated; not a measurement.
{"formula": "VPd6Ga", "space_group": "P4/mmm", "property": "magnetic ground state among collinear orders", "method": {"name": "r²SCAN", "program": "dft", "known_error": "On metals of V to Ni other than oxides and halides in our tests, it told rightly whether a magnet has a net moment or is an antiferromagnet in 82 of 96, made strong magnets' net moments 14% too large on average, and gave moments to 13 of 22 that have no magnetic order. Its competing phases and elements may have used any of our builds. Put on one zero, their energies agreed within 0.13 meV per atom in nine of ten, but about one magnetic run in fifty ended in another state."}, "notes": ["The moments are spins alone, and a site's is that within a sphere whose radius is about 0.4 of its atom's shortest bond.", "Plain r²SCAN's moments in the antiferromagnetic metals that we tested were about right where the measured ones are large, but 1 to 2 μB too high where those are about 2 μB or less. Plain r²SCAN also gives moments, small or large, to many metals that have no magnetic order."], "caution": "Some of these results are doubtful; see the notes after them.", "structure": {"cell": {"a": 3.878, "c": 7.761}, "sites": [["V", "1a", 0, 0, 0], ["Pd", "1c", 0.5, 0.5, 0], ["Pd", "1d", 0.5, 0.5, 0.5], ["Pd", "4i", 0, 0.5, 0.2474], ["Ga", "1b", 0, 0, 0.5]], "relaxed_in": "r²SCAN", "starting_structure": "a calculated one from the Alexandria database"}, "values": {"magnetic_order": "antiferromagnetic", "kind_of_order_is_decided_in_this_method": true, "net_moment_μB_per_formula_unit": 0.0, "site_moments_μB": {"V": [1.58, -1.58]}, "list_of_orders": [{"order": "the ground state's order (spins opposed in all of the V–V pairs at 3.88 Å and all at 7.76 Å)", "energy_meV_per_magnetic_atom": -32}, {"order": "spins opposed in all of the V–V pairs at 3.88 Å and none at 7.76 Å", "energy_meV_per_magnetic_atom": -9.6}, {"order": "parallel spins", "energy_meV_per_magnetic_atom": 0}, {"order": "spins opposed in none of the V–V pairs at 3.88 Å and all at 7.76 Å", "energy_meV_per_magnetic_atom": 1.3}]}, "ground_state": {"method": "r²SCAN", "program": "dft", "energy_above_hull_meV_per_atom": 1}, "notes_on_the_results": {"notes": ["By their coarse meshes of k-points, the list's energies can be several meV off.", "Spins are opposed in all of the V–V pairs at 3.88 Å and in none at 5.48 Å. The spins form alternating (111) layers, 2.6 Å apart.", "This is the lowest state found from seven collinear starts. The list's distances and energies, per V, are from rougher runs with fewer k-points, on the structure relaxed from parallel spins. With the full k-points, and relaxed only where that promised a gain, this state lies 19.8 meV per V below parallel spins. Relaxing this order promised next to no gain, so its structure is the one to which the parallel start relaxed. The list leaves out further states, from +54 up."]}}